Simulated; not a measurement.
{"formula": "Tl2CuHgBr5", "space_group": "Cmc2_1", "property": "relaxed structure and formation energy", "method": {"name": "r²SCAN+rVV10", "program": "our DFT code"}, "notes": ["The values with spin–orbit coupling rest on a further run, with no atom moved. All the others leave it out. In our tests on six compounds, our DFT code and VASP differed by 0.01 eV per atom on average in the coupling's effect on the formation energy.", "The hull is built from a list of measured and predicted phases of these elements, in the same method. Most of those were relaxed by a learned potential and then loosely by DFT, which in a few left the potential's cell as it was.", "In our tests the cohesive energies of 22 transition metals missed by 0.4 eV per atom on average, and a compound carries its elements' errors in proportion.", "Without spin–orbit coupling, which lowers free atoms of Tl, Pb, Bi and Po, the cohesive energy is too high.", "A label such as Tl1 counts that element's sites, in the structure's order.", "The formation energy is relative to hcp Tl, fcc Cu, solid Hg and solid Br₂.", "Our list of phases has no other structure of this formula, so none was compared.", "r²SCAN binds monovalent Cu in halides too weakly against divalent Cu and the metal, by 0.3 to 0.5 eV for each Cu atom in our tests against measurement. So it makes the real CuCl, CuBr and CuI unstable, and halides with less Cu too stable.", "r²SCAN+rVV10 puts Cu's and Ag's filled d levels too high, so such a compound's gap is typically 1 to 2 eV too narrow, and can close."], "values": {"formation_energy_eV_per_atom": -0.679, "energy_above_hull_meV_per_atom": 21, "cohesive_energy_eV_per_atom": 2.57, "band_gap_eV": 0.88, "gap_is_direct": true, "least_direct_gap_eV": 0.88, "density_g_per_cm3": 6.77, "volume_Å3_per_atom": 29.21, "magnetic_order": "none", "formation_energy_with_spin_orbit_eV_per_atom": -0.637, "band_gap_with_spin_orbit_eV": 0.85, "least_direct_gap_with_spin_orbit_eV": 0.85, "dimensions_of_bonding": 3, "is_polar": true, "nearest_neighbours_Å": {"Cu–Br": 2.37, "Hg–Br": 2.73, "Tl–Br": 3.2}, "neighbours": {"Tl1": "7 Br at 3.22 to 3.46 Å [1 more Br at 4.01 Å]", "Tl2": "7 Br at 3.20 to 3.44 Å [1 more Br at 4.12 Å]", "Cu": "4 Br (1 at 2.37, 2 at 2.47 and 1 at 2.60 Å) [CuBr₄, with angles of 97, 106 and 117°]", "Hg": "6 Br (1 at 2.73, 3 at 2.83 and 2 at 2.92 Å) [HgBr₆ octahedron, angles 82 to 96°]", "Br1": "2 Cu at 2.47 Å (117° apart) and 1 Hg at 2.83 Å", "Br2": "2 Hg at 2.83 Å (96° apart) and 3 Tl (2 at 3.35 and 1 at 3.37 Å)", "Br3": "1 Cu at 2.60 Å, 2 Hg at 2.92 Å and 3 Tl (1 at 3.44 and 2 at 3.46 Å)", "Br4": "1 Hg at 2.73 Å and 4 Tl (2 at 3.30 and 2 at 3.31 Å)", "Br5": "1 Cu at 2.37 Å and 4 Tl (2 at 3.20 and 2 at 3.22 Å)"}, "shortest_distances_of_other_pairs_Å": {"Tl–Cu": 3.79, "Cu–Hg": 3.8}, "lowest_mixture_of_other_formulas": [{"formula": "Tl4HgBr6", "space_group": "P4/mnc", "share_of_atoms": 0.543, "formation_energy_eV_per_atom": -0.865, "structure_is_from": "the Materials Project"}, {"formula": "Cu3Br4", "space_group": "P-43m", "share_of_atoms": 0.259, "formation_energy_eV_per_atom": -0.405, "structure_is_from": "OQMD"}, {"formula": "TlHgBr3", "space_group": "Pnma", "share_of_atoms": 0.123, "formation_energy_eV_per_atom": -0.725, "structure_is_by_analogy": true}, {"formula": "HgBr", "space_group": "I4/mmm", "share_of_atoms": 0.074, "formation_energy_eV_per_atom": -0.492, "structure_is_from": "the Materials Project"}], "energy_above_that_mixture_meV_per_atom": 21}, "structure": {"cell": {"a": 4.209, "b": 18.521, "c": 13.49}, "sites": [["Tl", "4a", 0, 0.1166, 0], ["Tl", "4a", 0, 0.1275, 0.3708], ["Cu", "4a", 0, 0.4476, 0.2839], ["Hg", "4a", 0, 0.2036, 0.674], ["Br", "4a", 0, 0.0512, 0.6885], ["Br", "4a", 0, 0.297, 0.034], ["Br", "4a", 0, 0.3102, 0.3231], ["Br", "4a", 0, 0.3511, 0.6843], ["Br", "4a", 0, 0.4928, 0.9392]], "relaxed_in": "r²SCAN+rVV10", "before_relaxation": {"source": "a calculated one from the Alexandria database", "space_group": "Cmc2_1", "cell": {"a": 4.319, "b": 19.504, "c": 14.011}, "sites": [["Tl", "4a", 0, 0.1207, 0], ["Tl", "4a", 0, 0.1268, 0.3805], ["Cu", "4a", 0, 0.4328, 0.2982], ["Hg", "4a", 0, 0.2085, 0.6787], ["Br", "4a", 0, 0.0668, 0.7046], ["Br", "4a", 0, 0.296, 0.0399], ["Br", "4a", 0, 0.3043, 0.3313], ["Br", "4a", 0, 0.3476, 0.6891], ["Br", "4a", 0, 0.4959, 0.9361]]}}, "notes_on_the_results": {"notes": ["DFT reaches this structure both by itself and after a learned potential has taken the relaxation's first steps. No distortion of lower symmetry was looked for, except any that an order of spins or orbitals brings, so the crystal may be unstable against one.", "Through its 7 Br, Tl1 shares faces with 2 Tl, edges with 4 Tl, 2 Cu and 3 Hg, and corners with 4 Tl and 2 Hg. Through its 7 Br, Tl2 shares faces with 2 Tl, edges with 4 Tl and 3 Hg, and corners with 4 Tl, 3 Cu and 2 Hg. Through its 4 Br, Cu shares edges with 2 Tl and 2 Hg, and corners with 3 Tl and 2 Cu (Cu–Br–Cu 117°). Through its 6 Br, Hg shares edges with 6 Tl, 2 Cu and 2 Hg, and corners with 4 Tl.", "No lower state came from starting with parallel or opposed spins.", "The band gap is direct, at a point near k = (0, 0.17, 0). Here k is in the reciprocal axes of the conventional cell."], "on_the_method": {"known_error": "On compounds with a large volume per atom in our tests, it missed measured formation enthalpies by 0.06 eV per atom and volumes by 1.7% on average. Its competing phases and elements may have used any of our builds. Put on one zero, their energies agreed within 0.13 meV per atom in nine of ten, but about one magnetic run in fifty ended in another state."}}, "run_times": {"relaxation_and_ground_state": ["The learned potential PET-MAD, first guess at the structure, which DFT may not use (18 atoms): 11 s on 4 vCPUs (AMD EPYC).", "Our DFT code, r²SCAN+rVV10 single point, 4 runs (18 atoms): from 26 s (24 k-points, light settings) to 55 s (20 k-points, spin-polarised) on 4 vCPUs (Intel Xeon), summing to 2.8 min.", "Our DFT code, r²SCAN+rVV10 single point, 3 runs: from 15 s (18 atoms, 80 k-points) to 21 s (36 atoms, 12 k-points, spin-polarised, light settings) on 16 vCPUs (Intel Xeon), summing to 55 s.", "Our DFT code, r²SCAN+rVV10 relaxation, 3 runs (18 atoms): from 26 s (80 k-points, 2 steps) to 51 s (40 k-points, 9 steps) on 16 vCPUs (Intel Xeon), summing to 1.7 min.", "Our DFT code, r²SCAN+rVV10 single point with band energies, 2 runs (18 atoms, 80 k-points): 29 s (bands at 4 k-points) and 76 s (bands at 69 k-points) on 16 vCPUs (Intel Xeon).", "Our DFT code, r²SCAN+rVV10+SOC single point with band energies (18 atoms, 24 k-points, bands at 11 k-points): 40 s on 16 vCPUs (Intel Xeon).", "Together these used 93 vCPU-minutes."]}}